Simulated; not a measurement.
{"formula": "RbH3Te", "space_group": "Pnnm", "property": "Bader charges", "method": {"name": "r²SCAN, with Bader's analysis of the density", "program": "our DFT code", "known_error": "In our tests on over 100 crystals, our DFT code's and VASP's mean charges of an element differed by 0.01 e in the median, and by about 0.3 e at most, in perchlorates, where our DFT code's match a calculation with all the electrons."}, "notes": ["A Bader charge is not an oxidation state: in a salt it's usually smaller, and in an alloy it also counts how the atoms share the space.", "Our own script averages the atoms' charges, and gives any maximum of the density on a bond between two like atoms of a non-metal or metalloid to those atoms.", "The values leave out spin–orbit coupling.", "The remaining notes are on the crystal's structure and ground state.", "With spin–orbit coupling a gap in r²SCAN is usually too narrow, so it needn't be nearer the real one than the gap without."], "caution": "The crystal's structure or ground state is in some doubt; see the notes after the results.", "structure": {"cell": {"a": 6.696, "b": 11.071, "c": 5.827}, "sites": [["Rb", "4g", 0.0167, 0.3121, 0], ["H", "4e", 0, 0, 0.4357], ["H", "4g", 0.4367, 0.7527, 0], ["H", "4g", 0.4495, 0.6853, 0], ["Te", "4g", 0.2912, 0.007, 0]], "relaxed_in": "r²SCAN", "starting_structure": "a calculated one from the Alexandria database"}, "values": {"mean_charges_e": {"Rb": 0.82, "H": -0.03, "Te": -0.74}, "mean_basin_volumes_Å3": {"Rb": 31.0, "H": 8.3, "Te": 52.0}}, "ground_state": {"method": "r²SCAN", "program": "our DFT code", "energy_above_hull_meV_per_atom": 24, "magnetic_order": "none"}, "notes_on_the_results": {"notes": ["The remaining notes are on the crystal's structure and ground state.", "The crystal's relaxation began in space group P2_1/c with 20 atoms in the primitive cell, and ended within 0.03 Å of the higher symmetry of space group Pnnm.", "Without spin–orbit coupling, a narrow gap in r²SCAN of a compound of Sb, Te, Hg or Tl can be too wide as well as too narrow."]}, "run_times": {"this_property": ["Our DFT code, r²SCAN single point with Bader charges (20 atoms, 108 k-points): 6 s on 16 vCPUs (AMD EPYC)."]}}